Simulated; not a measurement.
{"formula": "Ce2CoGa9Ge2", "space_group": "P4/nmm", "property": "plasma frequency and Fermi velocity", "method": {"name": "r²SCAN", "program": "The DFT code and BoltzTraP2 26.3.1", "known_error": "In our tests on 28 metals, its plasma frequencies missed the measured ones by 13% in the median and were mostly too high, most of all in the magnets Fe and FeSn, at 1.7 and 2.6 times the measured."}, "notes": ["BoltzTraP2 interpolated the bands from 952 irreducible k-points. The sums over the Fermi surface are at 300 K, without spin–orbit coupling. The plasma frequency is Drude's, unscreened. All electrons are taken to have one mean free path λ, which isn't calculated. Correlations that make electrons heavier are left out.", "These are the figures of the magnetic order that is given, and can change much with that order.", "Where Ce's 4f states lie at the Fermi level, their correlation can make the real velocity and plasma frequency far lower.", "The remaining notes are on the crystal's structure and ground state.", "r²SCAN leaves the 4f electron of trivalent Ce at the Fermi level, which can make an insulator a metal. A partly filled 4f shell has several states in r²SCAN, and a calculation can end in one that is up to 0.1 eV per atom above the lowest. r²SCAN puts the magnetic metals Cr, Fe and Co too low in energy beside many of their compounds, so one that has been made can seem unstable, most of all where that element is among its competing phases.", "r²SCAN can give a metal moments that are too large, or that the real one lacks, and can choose the wrong order."], "structure": {"origin_choice": 2, "cell": {"a": 5.937, "c": 14.895}, "sites": [["Ce", "4f", 0.75, 0.25, 0.2449], ["Co", "2a", 0.75, 0.25, 0], ["Ga", "2c", 0.25, 0.25, 0.3472], ["Ga", "8j", 0.0141, 0.0141, 0.9151], ["Ga", "8j", 0.0297, 0.0297, 0.5838], ["Ge", "2c", 0.25, 0.25, 0.1829], ["Ge", "2c", 0.25, 0.25, 0.7689]], "relaxed_in": "r²SCAN", "starting_structure": "a measured one from the Crystallography Open Database"}, "values": {"plasma_frequency_eV": 2.43, "rms_fermi_velocity_1e5_m_per_s": 2.81, "resistivity_times_mean_free_path_1e-16_ohm_m2": 26.2, "lowest_plasma_frequency_eV": 1.35, "highest_plasma_frequency_eV": 2.81, "resistivity_times_mean_free_path_along_best_axis_1e-16_ohm_m2": 20.0, "resistivity_times_mean_free_path_along_worst_axis_1e-16_ohm_m2": 69.2}, "ground_state": {"method": "r²SCAN", "program": "dft", "energy_above_hull_meV_per_atom": 40, "magnetic_order": "antiferromagnetic"}, "notes_on_the_results": {"notes": ["The plasma frequency is 2.81 eV in the ab plane and 1.35 along c, with a root mean square of 2.43. On their own k-mesh, these sums have 0.53 states per eV and atom at the Fermi level.", "The resistivity times λ is 20.0 × 10⁻¹⁶ Ω m² in the ab plane and 69.2 along c, with a harmonic mean of 26.2."]}, "run_times": {"this_property": ["r²SCAN single point with band energies, 20 runs (56 atoms, 98 k-points, spin-polarised): from 96 s (bands at 16 k-points) to 16 min (bands at 238 k-points) on 16 vCPUs, summing to 2.5 h.", "BoltzTraP2, band interpolation and Boltzmann transport, 6 runs (56 atoms): from 4 s (68 bands, 16 irreducible k-points) to 32 s (74 bands, 952 irreducible k-points) on 4 vCPUs, summing to 64 s.", "Together these used 40 vCPU-hours."]}}